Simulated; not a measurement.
{"formula": "HgCd2Te3", "space_group": "Cc", "property": "band gap under pressure", "method": {"name": "r²SCAN+rVV10, from cells of slightly less and more volume with the shape and atoms relaxed, at 0 K", "program": "dft", "known_error": "In our tests of r²SCAN on nine mostly stiff crystals without moments, the gap's dE/d ln V was on average 1.0 eV from the measured one and its dE/dP 7 meV per GPa, though a soft crystal's error per GPa can be many times that."}, "notes": ["The remaining notes are on the crystal's structure and ground state.", "The ground state's two gaps alone don't show whether spin–orbit coupling has inverted the bands.", "Without spin–orbit coupling, a narrow gap in r²SCAN+rVV10 of a compound of Sb, Te, Hg or Tl can be too wide as well as too narrow.", "With spin–orbit coupling a gap in r²SCAN+rVV10 is usually too narrow, unless the bands are inverted, so it needn't be nearer the real one than the gap without."], "caution": "Some of these results are doubtful; see the notes after them.", "structure": {"cell": {"a": 7.985, "b": 13.828, "c": 7.989, "beta": 109.52}, "sites": [["Hg", "4a", 0, 0.0832, 0], ["Cd", "4a", -0.0007, 0.4168, 0.0005], ["Cd", "4a", 0.0005, 0.25, 0.5005], ["Te", "4a", 0.3751, 0.2497, 0.6261], ["Te", "4a", 0.3744, 0.4164, 0.1247], ["Te", "4a", 0.3759, 0.0835, 0.126]], "relaxed_in": "r²SCAN+rVV10", "starting_structure": "a calculated one from the Alexandria database"}, "values": {"gap_slope_with_pressure_meV_per_GPa": 67.8, "gap_slope_with_log_volume_eV": -2.91, "least_direct_gap_slope_with_log_volume_eV": -2.91, "hydrostatic_bulk_modulus_GPa": 42.9}, "ground_state": {"method": "r²SCAN+rVV10", "program": "dft", "energy_above_hull_meV_per_atom": 4, "band_gap_eV": 0.61, "band_gap_with_spin_orbit_eV": 0.35, "magnetic_order": "none"}, "notes_on_the_results": {"notes": ["With 2% less and more volume (steps of 0.02 in ln V), and the shape and atoms relaxed, the pressure changes by +0.90 and −0.82 GPa, which is a bulk modulus of 42.9 GPa. Each 1% of volume changes a by 0.33%, b by 0.34% and c by 0.33%, and the angles too.", "The r²SCAN+rVV10 gap changes by +59 meV when squeezed and by −58 meV when stretched, so dE/d ln V is −2.91 eV and dE/dP is 67.8 meV per GPa.", "The gap stays direct, so the least direct gap has nearly the same slope.", "Spin–orbit coupling may invert the bands, and these values, which leave it out, could then be far off."]}, "run_times": {"this_property": ["r²SCAN+rVV10 relaxation in a fixed cell, 7 runs (12 atoms, 96 k-points): from 28 s (1 step) to 76 s (5 steps) on 16 vCPUs (AMD EPYC), summing to 5.3 min.", "r²SCAN+rVV10 single point with band energies, 3 runs (12 atoms, 63 k-points, bands at 48 k-points): 14 to 27 s each on 16 vCPUs (AMD EPYC), summing to 58 s.", "Together these used 1.7 vCPU-hours."]}}